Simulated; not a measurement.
{"formula": "Li2DyTmSe4", "space_group": "P2/m", "property": "band gap", "method": {"name": "HSE06, without phonons or spin–orbit coupling", "program": "our DFT code", "known_error": "In our tests on six semiconductors with 4f electrons in the core, HSE06's gap was narrower than the measured one, mostly an edge of absorption, by 0.35 eV on average and by up to 0.6."}, "notes": ["HSE06's band edges were sought on its k-mesh, at points where the ground state's bands lie at or near their edges, and where its own levels pointed to a narrower gap. So a place that symmetry doesn't fix is usually taken from those bands, and is only rough.", "Real 4f levels can lie within the gap, and absorb light below it.", "Coordinates of k are in the reciprocal axes of the conventional cell.", "The remaining notes are on the crystal's structure and ground state.", "Dy and Tm are calculated as trivalent, with their 4f electrons held in the core, so those moments and levels are left out. Their PAW files are pslibrary's, regenerated with an added f projector that was set by agreement with VASP.", "Tm's empty 4f level may really lie below the conduction band, and narrow the gap."], "structure": {"cell": {"a": 6.882, "b": 4.028, "c": 6.977, "beta": 109.75}, "sites": [["Li", "1a", 0, 0, 0], ["Li", "1f", 0, 0.5, 0.5], ["Dy", "1e", 0.5, 0.5, 0], ["Tm", "1g", 0.5, 0, 0.5], ["Se", "2m", 0.2494, 0, 0.7469], ["Se", "2n", 0.2509, 0.5, 0.2533]], "relaxed_in": "r²SCAN", "starting_structure": "a calculated one from the Alexandria database"}, "values": {"band_gap_eV": 2.4, "gap_type": "indirect, but nearly direct", "valence_top_at": "near k = (0, 0.05, 0)", "conduction_bottom_at": "zone-boundary point k = (0.5, 0.5, −0.5)", "least_direct_gap_eV": 2.41, "least_direct_gap_at": "Γ"}, "ground_state": {"method": "r²SCAN", "program": "our DFT code", "energy_above_hull_meV_per_atom": 1, "band_gap_eV": 2.01, "magnetic_order_without_4f_moments": "none"}, "run_times": {"this_property": ["Our DFT code, HSE06 single point with band energies (8 atoms, 54 k-points, bands at 3 k-points): 99 s on 16 vCPUs (Intel Xeon)."]}}